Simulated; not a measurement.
{"formula": "Mg6ZnVO8", "space_group": "P4/mmm", "property": "lattice thermal conductivity", "of": {"temperature_K": 300}, "method": {"name": "the phonons' Boltzmann equation with three-phonon, four-phonon and isotope scattering but none by spins, and wave-like tunnelling between branches, on forces from r²SCAN+U", "program": "The DFT code, phono3py 4.13 and FourPhonon 1.3, with our own scripts for the force constants", "known_error": "In our test of r²SCAN near 300 K on 44 crystals that are bonded in three dimensions, it lay typically 13% above single crystals' measured values and 50% above polycrystals', and one in ten was off by a factor of 2. None of those was a metal or a magnet, or held hydrogen."}, "notes": ["Mg and Zn are ordered here on sites with like surroundings, over which a real sample may mix them at random. The conductivity is the ordered model's. Scattering by disorder is left out, so the disordered alloy's may be several times lower, above all where it mixes unlike masses.", "The conductivity is a mean over directions, for the perfect lattice as it is at 0 K, whether or not that survives to this temperature.", "The force constants were fitted to the forces in 34 randomly displaced supercells, with Born charges found by perturbation theory with PBEsol+U, on the crystal as relaxed in that, with a U of 2.4 eV on V.", "The forces are those of the antiferromagnetic state that was calculated, at 0 K. Heat that the spins carry is left out, and so is their scattering of phonons. That scattering would lower the lattice's part, above all where the spins are disordered. In our test at 300 K, MnF₂, MnO and MnTe, and NiO and Fe₂O₃ with a U, came out at 0.7 to 1.4 times their measured conductivities, but Cr₂O₃ at 3.4 times.", "The strongest bonds set the cubic forces' share, which says little of a loosely held atom.", "The carriers' medians are weighted by the heat that each mode carries, and that of the free path needn't be the product of the other two. These medians follow whichever modes still carry the heat, so more scattering can raise them.", "Branches are counted from the lowest at each wavevector.", "The phonons' mesh has 405 wavevectors, and a listed mode's share of the heat is that of all its equivalent wavevectors together. The modes nearest Γ also stand for the longer waves that the mesh misses, so their shares, and those of the lowest frequencies, depend on the mesh.", "Tunnelling between branches is in the conductivity, and is left out of the shares of the heat and of the medians.", "This cell is nearly made up of copies of a smaller one, whose branches it folds together, so tunnelling's share isn't settled. In our test, on structures that a learned potential relaxed and with its forces, practically pure MgO, Si and AlN in cells of 16 to 64 atoms got 11 to 25% less conductivity than in their own cells, and up to 22% of it counted as tunnelling, against under 1%.", "An element's sites are numbered in the order in which the structure lists them.", "The heat capacity and the diffusivity too are the vibrations' alone.", "Wavevectors q are in the reciprocal axes of the conventional cell.", "The remaining notes are on the crystal's structure and ground state.", "In our tests on oxides, the gap in r²SCAN with a U missed measured ones by 0.5 eV on average, and was about as often too wide as too narrow.", "r²SCAN+U can choose the wrong magnetic order, or give one to a crystal that really has none."], "structure": {"cell": {"a": 4.236, "c": 8.457}, "sites": [["Mg", "1a", 0, 0, 0], ["Mg", "1c", 0.5, 0.5, 0], ["Mg", "4i", 0, 0.5, 0.2493], ["Zn", "1b", 0, 0, 0.5], ["V", "1d", 0.5, 0.5, 0.5], ["O", "2e", 0, 0.5, 0.5], ["O", "2f", 0, 0.5, 0], ["O", "2g", 0, 0, 0.2476], ["O", "2h", 0.5, 0.5, 0.2452]], "relaxed_in": "r²SCAN+U (U = 1 eV on V)", "starting_structure": "a calculated one from the Materials Project"}, "values": {"conductivity_W_per_m_K": 23, "conductivity_by_axis_W_per_m_K": {"a": 24, "b": 24, "c": 21}, "isotopically_pure_conductivity_W_per_m_K": 24, "conductivity_in_100_nm_grains_W_per_m_K": 10, "conductivity_by_axis_within_one_100_nm_grain_W_per_m_K": {"a": 12, "b": 12, "c": 7.5}, "frequency_below_which_heat_is_carried_in_100_nm_grains_cm-1": {"50%": 202, "90%": 382}, "percent_of_heat_by_the_lowest_three_branches_in_100_nm_grains": 41, "lattice_thermal_diffusivity_mm2_per_s": 6.9, "isochoric_heat_capacity_MJ_per_m3_K": 3.32, "heat_carriers": {"median_free_path_nm": 140, "median_speed_km_per_s": 5.1, "median_lifetime_ps": 31, "percent_of_heat_capacity_that_carries_half_the_heat": 0.24}, "frequency_below_which_heat_is_carried_cm-1": {"50%": 75, "90%": 296}, "percent_of_heat_by_frequency_cm-1": {"0 to 50": 34, "50 to 100": 25, "100 to 150": 12, "150 to 200": 4, "200 to 250": 9, "250 to 300": 6, "300 to 350": 4, "350 to 400": 3, "over 400": 3}, "percent_of_heat_by_branch": {"1": 23, "2": 40, "3": 9, "4": 3, "5": 3, "6": 2, "7 to 48": 21}, "modes_that_carry_the_most_heat": [{"branch": 2, "at": "q = (1/9, 0, 0)", "equivalent_wavevectors": 4, "frequency_cm-1": 48, "speed_km_per_s": 5.4, "lifetime_ps": 160, "percent_of_heat": 11.1}, {"branch": 1, "at": "q = (1/9, 0, 0)", "equivalent_wavevectors": 4, "frequency_cm-1": 46, "speed_km_per_s": 5.1, "lifetime_ps": 180, "percent_of_heat": 10.6}, {"branch": 2, "at": "q = (1/9, 0, 1/5)", "equivalent_wavevectors": 8, "frequency_cm-1": 63, "speed_km_per_s": 5.2, "lifetime_ps": 87, "percent_of_heat": 8.8}, {"branch": 1, "at": "q = (0, 0, 1/5)", "equivalent_wavevectors": 2, "frequency_cm-1": 43, "speed_km_per_s": 5.4, "lifetime_ps": 210, "percent_of_heat": 6.2}, {"branch": 2, "at": "q = (0, 0, 1/5)", "equivalent_wavevectors": 2, "frequency_cm-1": 43, "speed_km_per_s": 5.4, "lifetime_ps": 210, "percent_of_heat": 6.2}, {"branch": 2, "at": "q = (1/9, 1/9, 0)", "equivalent_wavevectors": 4, "frequency_cm-1": 68, "speed_km_per_s": 5.4, "lifetime_ps": 70, "percent_of_heat": 4.0}, {"branch": 3, "at": "q = (1/9, 0, 1/5)", "equivalent_wavevectors": 8, "frequency_cm-1": 102, "speed_km_per_s": 8.1, "lifetime_ps": 10, "percent_of_heat": 2.6}, {"branch": 3, "at": "q = (1/9, 0, 0)", "equivalent_wavevectors": 4, "frequency_cm-1": 75, "speed_km_per_s": 8.3, "lifetime_ps": 11, "percent_of_heat": 1.7}], "heat_capacity_weighted_anharmonic_linewidth_percent_of_frequency": 1.2, "cubic_forces_at_classical_thermal_displacements_percent_of_harmonic": 14, "four_phonon_percent_of_heat_carrying_phonons_scattering": 6, "tunnelling_percent_of_conductivity": null}, "ground_state": {"method": "r²SCAN+U", "program": "dft", "energy_above_hull_meV_per_atom": 54, "magnetic_order": "antiferromagnetic"}, "notes_on_the_results": {"notes": ["The conductivity would be 7% higher without four-phonon scattering, and unchanged in the relaxation-time approximation.", "Our own correction for the longest sound waves, which phono3py's mesh samples poorly, gives 21% of the conductivity.", "The grains' walls are taken to scatter every phonon. The conductivity in grains includes 0.76 W/(m K) of tunnelling, which was calculated again with the walls' scattering added to the modes' widths. The values by axis within one grain include tunnelling.", "Tunnelling isn't calculated again for the mean values without four-phonon scattering and with one isotope of each element, but is held at 0.75 W/(m K).", "By the fitted force constants, the lowest optical mode at Γ is 159 cm⁻¹, moving the atoms mostly perpendicular to c, with 62% of its kinetic energy on Zn, 22% on Mg and 13% on O; and the lowest mode of the waves that double the cell, at Z, is 98 cm⁻¹, moving the atoms mostly perpendicular to c, with 43% of its kinetic energy on Zn, 22% on V, 21% on O (13% on O1) and 14% on Mg (14% on Mg3). A mode can be low because its atoms are heavy, so these shares needn't show which atom is held most loosely.", "A separate calculation of its harmonic spectrum, by frozen waves, found no imaginary mode at its own wavevectors."]}, "run_times": {"this_property": ["Drawing of randomly displaced supercells: 2 s on 4 vCPUs (AMD EPYC).", "r²SCAN+U single point, 38 runs (spin-polarised): from 22 s (96 atoms, 2×2×2 k-mesh) to 2.9 min (160 atoms, 12 k-points) on 16 vCPUs (AMD EPYC), summing to 39 min.", "PBEsol+U single point (32 atoms, 36 k-points, spin-polarised): 15 s on 4 vCPUs (AMD EPYC).", "PBEsol+U single point (32 atoms, 150 k-points, spin-polarised): 13 s on 16 vCPUs (AMD EPYC).", "PBEsol+U relaxation (32 atoms, 36 k-points, spin-polarised, 5 steps): 16 s on 16 vCPUs (AMD EPYC).", "PBEsol+U single point with band energies, 3 runs (32 atoms, 150 k-points, spin-polarised): from 15 s (bands at 33 k-points) to 21 s (bands at 64 k-points) on 16 vCPUs (AMD EPYC), summing to 53 s.", "PBEsol+U DFPT permittivity and Born charges with their ground state (32 atoms, 72 k-points, further k-points of its own for the field's response, spin-polarised): 59 s on 16 vCPUs (AMD EPYC).", "phono3py and FourPhonon, phonon Boltzmann transport with three-phonon scattering and randomly sampled four-phonon processes, after a fit of force constants to given forces (16 atoms, 405 three-phonon q-points): 2.1 min on 16 vCPUs (AMD EPYC).", "Together these used 12 vCPU-hours."]}}